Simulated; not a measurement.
{"formula": "TiNb3C2As2", "space_group": "P3m1", "property": "Bader charges", "method": {"name": "r²SCAN, with Bader's analysis of the density", "program": "our DFT code", "known_error": "In our tests on over 100 crystals, our DFT code's and VASP's mean charges of an element differed by 0.01 e in the median, and by about 0.3 e at most, in perchlorates, where our DFT code's match a calculation with all the electrons."}, "notes": ["Sites are numbered by element in the order of the structure's list, and are given only where an element's atoms differ by 0.05 e or more.", "A Bader charge is not an oxidation state: in a salt it's usually smaller, and in an alloy it also counts how the atoms share the space.", "Our own script averages the atoms' charges, and gives any maximum of the density on a bond between two like atoms of a non-metal or metalloid to those atoms.", "Electrons between the atoms, as in an electride, count as an atom's unless the density has a maximum there."], "structure": {"cell": {"a": 3.31, "c": 11.867}, "sites": [["Ti", "1a", 0, 0, 0], ["Nb", "1a", 0, 0, 0.3067], ["Nb", "1b", "1/3", "2/3", 0.4991], ["Nb", "1b", "1/3", "2/3", 0.8115], ["C", "1c", "2/3", "1/3", 0.4032], ["C", "1c", "2/3", "1/3", 0.9099], ["As", "1a", 0, 0, 0.6558], ["As", "1b", "1/3", "2/3", 0.1515]], "relaxed_in": "r²SCAN", "starting_structure": "a calculated one from the Open Quantum Materials Database"}, "values": {"mean_charges_e": {"Ti": 1.58, "Nb": 1.5, "C": -1.9, "As": -1.14}, "charges_of_unlike_sites_e": {"C1": -1.87, "C2": -1.93}, "mean_basin_volumes_Å3": {"Ti": 9.1, "Nb": 12.5, "C": 12.4, "As": 20.6}}, "ground_state": {"method": "r²SCAN", "program": "our DFT code", "energy_above_hull_meV_per_atom": 6, "magnetic_order": "none"}, "run_times": {"this_property": ["Our DFT code, r²SCAN single point with Bader charges (8 atoms, 972 k-points): 24 s on 4 vCPUs (AMD EPYC)."]}}